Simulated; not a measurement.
{"formula": "Ni3RhAs8", "space_group": "P2/m", "property": "orbital make-up of the electronic states", "method": {"name": "r²SCAN, with Löwdin's projections of the states", "program": "our DFT code", "known_error": "In our tests on 61 crystals, our DFT code and VASP agreed within 0.05 eV on a centre and 1 point on a share nine times in ten, but another choice of orbitals often changes a share by 10 to 60% of itself, and typically moves a centre by 0.1 eV, or by 0.3 for an early metal's d and 0.7 for a metal's p."}, "notes": ["Our DFT code projects the states on free atoms' orbitals, made orthogonal by Löwdin's method, and our own script averages over energy, so counts and shares are approximate.", "A shell's centre is the mean energy of the middle 80% of its filled states, over all its element's atoms, and its marks are the means around their 10% and 90% points. Its count includes its share of the bonds, so a formally empty shell has one too.", "Energies are from the Fermi level, and states are counted down to −12 eV, or −17 for As 4s and As 4p. A shell may have gaps between its marks, so its centre is a mean and needn't be a level. Weight in a distant band can pull a mark far out, and the centre too.", "Densities of states are of both spins, and are converged to about 5%, except beside narrow peaks and in dips. Those at the Fermi level are averaged over about 0.1 eV, so beside a steep edge they take in its tail.", "The rest of the states lies in shells that aren't named, such as most elements' outer s, or in no orbital, as between the atoms. Most metals' empty p shells aren't projected on, so their neighbours' counts and shares take in part of that weight."], "structure": {"cell": {"a": 4.848, "b": 3.523, "c": 11.688, "beta": 90.07}, "sites": [["Ni", "1a", 0, 0, 0], ["Ni", "2n", 0.4989, 0.5, 0.7542], ["Rh", "1c", 0, 0, 0.5], ["As", "2m", 0.2043, 0, 0.6904], ["As", "2m", 0.2006, 0, 0.1835], ["As", "2n", 0.2979, 0.5, 0.9366], ["As", "2n", 0.3106, 0.5, 0.4312]], "relaxed_in": "r²SCAN", "starting_structure": "a calculated one, made by putting other elements into a structure from the Materials Project or the Crystallography Open Database and relaxing it with the learned potential PET-OMat"}, "values": {"filled_shells": {"Ni 3d": {"electrons_per_atom": 8.7, "centre_eV": -2.86, "lower_mark_eV": -4.4, "upper_mark_eV": -1.8}, "Rh 4d": {"electrons_per_atom": 8.2, "centre_eV": -3.15, "lower_mark_eV": -5.4, "upper_mark_eV": -1.4}, "As 4s": {"electrons_per_atom": 1.7, "centre_eV": -11.23, "lower_mark_eV": -13.5, "upper_mark_eV": -6.2}, "As 4p": {"electrons_per_atom": 3.4, "centre_eV": -3.72, "lower_mark_eV": -7.6, "upper_mark_eV": -1.1}}, "states_at_the_fermi_level_per_eV_per_atom": 0.25, "mean_states_per_eV_per_atom_in_ranges_from_the_fermi_level": {"−1.5 to 0 eV": 0.41, "−0.3 to 0 eV": 0.25, "0 to 0.3 eV": 0.29, "0 to 1.5 eV": 0.39}, "shares_at_the_fermi_level_percent": {"As 4p": 57, "Ni 3d": 24, "As 4s": 8, "Rh 4d": 8, "the rest": 4}, "states_at_the_fermi_level_per_eV_per_atom_of_its_element": {"Ni 3d": 0.24, "Rh 4d": 0.23, "As 4s": 0.029, "As 4p": 0.21}}, "ground_state": {"method": "r²SCAN", "program": "our DFT code", "energy_above_hull_meV_per_atom": 16, "magnetic_order": "none"}, "notes_on_the_results": {"notes": ["Within 1.5 eV of the Fermi level the density of states, per eV and atom and averaged over about 0.1 eV, is highest (0.76) at the lower end of that range. Within 1.5 eV of the Fermi level it is lowest (0.25) at the Fermi level."]}, "run_times": {"this_property": ["Our DFT code, r²SCAN single point with density of states (12 atoms, 240 k-points, 1,596-point k-mesh for the density of states): 84 s on 16 vCPUs (Intel Xeon)."]}}